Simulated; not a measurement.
{"formula": "YAgTeSe", "space_group": "P2_1", "property": "effective masses", "method": {"name": "r²SCAN+rVV10 without spin–orbit coupling or phonons, as the bare bands' conductivity masses, averaged over each edge's carriers at 300 K", "program": "The DFT code and BoltzTraP2 26.3.1", "known_error": "In our tests against HSE06 with spin–orbit coupling, r²SCAN's mean masses were 8% off for the electrons of 12 semiconductors and 13% off for the holes of nine, which were mostly too light."}, "notes": ["A carrier's mass is the harmonic mean over directions.", "The distance to the next band is the least at one k-point, among the states within 0.1 eV of the edge.", "Spin–orbit coupling on its heavy atoms can change the masses markedly.", "The remaining notes are on the crystal's structure and ground state.", "r²SCAN+rVV10 puts Cu's and Ag's filled d levels too high, so such a compound's gap is typically 0.6 to 1.1 eV too narrow, and can close."], "values": {"electron_mass_mₑ": 0.59, "electron_masses_by_direction_mₑ": {"at 4° from [10−1]": 0.5, "at 28° from the normal to the bc plane": 0.64, "along b": 0.65}, "electron_density_of_states_mass_mₑ": 0.7, "effective_density_of_conduction_states_at_300_K_per_cm3": 1.5e+19, "conduction_bottom_at": "Γ", "distance_to_the_next_conduction_band_eV": 0.11, "hole_mass_mₑ": 0.44, "hole_masses_by_direction_mₑ": {"along b": 0.32, "at 10° from the normal to the bc plane": 0.46, "at 10° from c": 0.67}, "hole_density_of_states_mass_mₑ": 0.44, "effective_density_of_valence_states_at_300_K_per_cm3": 7.2e+18, "valence_top_at": "Γ", "distance_to_the_next_valence_band_eV": 0.48}, "structure": {"cell": {"a": 4.435, "b": 6.944, "c": 6.935, "beta": 91.11}, "sites": [["Ag", "2a", 0.0024, 0, 0.2471], ["Y", "2a", 0.2107, 0.4832, 0.2757], ["Te", "2a", 0.2921, 0.1963, 0.9476], ["Se", "2a", 0.2717, 0.7889, 0.546]], "relaxed_in": "r²SCAN+rVV10", "starting_structure": "a calculated one from the Open Quantum Materials Database"}, "ground_state": {"method": "r²SCAN+rVV10", "program": "dft", "energy_above_hull_meV_per_atom": 48, "magnetic_order": "none"}, "run_times": {"this_property": ["r²SCAN+rVV10 single point with band energies, 2 runs (8 atoms, 48 k-points): 10 s (bands at 1 k-point) and 23 s (bands at 75 k-points) on 4 vCPUs (AMD EPYC).", "r²SCAN+rVV10 single point with band energies, 4 runs (8 atoms, 48 k-points): from 11 s (bands at 259 k-points) to 25 s (bands at 320 k-points) on 16 vCPUs (AMD EPYC), summing to 71 s.", "BoltzTraP2, band interpolation and Boltzmann transport (8 atoms, 3 bands, 592 irreducible k-points): 5 s on 4 vCPUs (Intel Xeon).", "Together these used 21 vCPU-minutes."]}}